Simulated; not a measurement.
{"material": "amorphous In₂Ti₂O₇ on Si", "family": "amorphous insulators on silicon, germanium and other cubic channels", "design": {"channel": "Si", "host": "Ti", "guest": "In", "share": 0.5, "nitrogen": 0}, "what": "one periodic stack of amorphous In₂Ti₂O₇ and Si(001), with two interfaces", "formula": "In22Ti22O93Si88", "method": "A stack is periodic, with two abrupt interfaces on Si(001), and has no native oxide, interlayer, hydrogen or fixed charge. The insulator has just enough extra anions to take the electrons of the faces' cut bonds. The insulator was melted and quenched between the faces by the learned potential PET-MAD, with every mass set to 25 u, under restraints that keep the channel whole, its back bonds free of anions, the anions apart and the film unpolarised. Then r²SCAN relaxed it for up to about eight steps at one k-point, with the channel's inner planes held, and lined up the two sides by the potentials at their atoms. The insulator's edges are medians over 6 cells of the glass alone, which PET-MAD quenched and r²SCAN relaxed. They are from PBE0 with 1/ε∞ of exact exchange, in one snapshot of PET-MAD's zero-point and 300 K vibrations. The channel's edges are HSE06's at r²SCAN's lattice, with the valence edge raised as spin–orbit coupling raises r²SCAN's. The code is our DFT code, but for the channel's lattice and spin–orbit shift and the glass's ε∞, which are VASP's.", "check_against_measurements": {"summary": "This method failed its check, against internal photoemission from one group on 12 channels and photoemission from seven groups on silicon. Between channels, a change in the insulator's conduction edge over the channel's valence edge was 0.68 eV off (root mean square), where 0.5 was allowed and predicting no change gives 0.70. A change of insulator was 0.69 eV off for electrons, against 0.64, and 0.87 for holes, against 0.92. Without silica, both were about twice as far off as predicting no change. Against internal photoemission, the conduction edges of insulators other than silica lay 0.5 eV too low on silicon, on average, and 0.5 eV too high on germanium. Barriers for holes were 0.7 eV too high on average, and Al₂O₃'s and HfO₂'s on silicon 0.9 to 2.3 eV too high. Nine of the alloy channels weren't compared, SiGe among them. The channel's gap, which the barrier for electrons subtracts, is unchecked, as are the density, the permittivity and the bonds.", "properties": {}}, "caveats": ["The potential feels no long-range field, and it sets where the ions near the interface end up, and so the interface's dipole. Melting eight pairs again in r²SCAN moved their mean barriers by up to 0.7 eV, and the standard errors leave that out.", "A stack has a gap if r²SCAN gives it over 0.3 eV at its one k-point. The others are averaged in, and the mean is unsound if they are the majority.", "By our own rule, a cell is partly crystallised if its cations' strongest Bragg peak is over half a perfect crystal's. Glassy ones have 0.15 to 0.4 of it, and some lie between.", "The hybrid's gaps of these glasses can miss those of real films by about 2 eV either way. Silica's is 9.9 eV against a measured 8.9 (Afanas'ev and Stesmans, 2000)."], "against_photoemission": "This very pair wasn't compared. In the check's TiO₂ on Si, the barrier for holes is 1.13 eV above one group's measured value. This design may miss by another amount.", "this_stack": {"electron_barrier_ev": null, "hole_barrier_ev": null, "r2scan_gap_at_one_k_point_ev": 0.184}, "mean_of_all_stacks": {"electron_barrier_ev": null, "hole_barrier_ev": null, "percent_with_a_gap": 40.0}, "partly_crystallised": false, "strongest_bragg_peak_of_the_cations": 0.209, "mean_atom_of_the_channel_faces": {"bonds_to_insulator_anions": 2.125, "bonds_to_insulator_cations": 0.0, "bonds_along_the_face": 0.0, "share_with_under_four_bonds": 0.0}, "largest_force_left_ev_angstrom": 0.054, "quench_ps": 14.4, "structure_from_learned_potential": {"lattice_angstrom": [[10.88, 0.0, 0.0], [0.0, 10.88, 0.0], [0.0, 0.0, 32.092]], "sites_fractional": [["Si", 0.019, 0.0247, 0.4288], ["Si", 0.2329, 0.2235, 0.4193], ["Si", 0.9819, 0.4839, 0.4206], ["Si", 0.2693, 0.784, 0.4193], ["Si", 0.4863, 0.9788, 0.423], ["Si", 0.7721, 0.2793, 0.4262], ["Si", 0.5224, 0.5175, 0.429], ["Si", 0.7338, 0.7258, 0.426], ["Si", 0.1243, 0.3713, 0.3801], ["Si", 0.3779, 0.1187, 0.3791], ["Si", 0.1195, 0.8854, 0.3804], ["Si", 0.3754, 0.6226, 0.3848], ["Si", 0.6246, 0.3777, 0.3827], ["Si", 0.8737, 0.1267, 0.3849], ["Si", 0.629, 0.8697, 0.3821], ["Si", 0.8724, 0.6254, 0.3799], ["Si", 0.9963, 0.2475, 0.3391], ["Si", 0.2494, 0.0001, 0.3372], ["Si", 0.9998, 0.7516, 0.3394], ["Si", 0.2513, 0.5003, 0.3403], ["Si", 0.5013, 0.2513, 0.3398], ["Si", 0.7511, 0.0005, 0.3409], ["Si", 0.4998, 0.7473, 0.34], ["Si", 0.7481, 0.4993, 0.3384], ["Si", 0.125, 0.125, 0.2966], ["Si", 0.375, 0.375, 0.2966], ["Si", 0.125, 0.625, 0.2966], ["Si", 0.375, 0.875, 0.2966], ["Si", 0.625, 0.125, 0.2966], ["Si", 0.875, 0.375, 0.2966], ["Si", 0.625, 0.625, 0.2966], ["Si", 0.875, 0.875, 0.2966], ["Si", 0.0, 0.0, 0.2543], ["Si", 0.25, 0.25, 0.2543], ["Si", 0.0, 0.5, 0.2543], ["Si", 0.25, 0.75, 0.2543], ["Si", 0.5, 0.0, 0.2543], ["Si", 0.75, 0.25, 0.2543], ["Si", 0.5, 0.5, 0.2543], ["Si", 0.75, 0.75, 0.2543], ["Si", 0.125, 0.375, 0.2119], ["Si", 0.375, 0.125, 0.2119], ["Si", 0.125, 0.875, 0.2119], ["Si", 0.375, 0.625, 0.2119], ["Si", 0.625, 0.375, 0.2119], ["Si", 0.875, 0.125, 0.2119], ["Si", 0.625, 0.875, 0.2119], ["Si", 0.875, 0.625, 0.2119], ["Si", 0.0, 0.25, 0.1695], ["Si", 0.25, 0.0, 0.1695], ["Si", 0.0, 0.75, 0.1695], ["Si", 0.25, 0.5, 0.1695], ["Si", 0.5, 0.25, 0.1695], ["Si", 0.75, 0.0, 0.1695], ["Si", 0.5, 0.75, 0.1695], ["Si", 0.75, 0.5, 0.1695], ["Si", 0.125, 0.125, 0.1271], ["Si", 0.375, 0.375, 0.1271], ["Si", 0.125, 0.625, 0.1271], ["Si", 0.375, 0.875, 0.1271], ["Si", 0.625, 0.125, 0.1271], ["Si", 0.875, 0.375, 0.1271], ["Si", 0.625, 0.625, 0.1271], ["Si", 0.875, 0.875, 0.1271], ["Si", 0.9964, 0.0053, 0.0847], ["Si", 0.2457, 0.2502, 0.084], ["Si", 0.0007, 0.4997, 0.0832], ["Si", 0.2502, 0.7458, 0.0867], ["Si", 0.5069, 0.9963, 0.0839], ["Si", 0.7472, 0.2504, 0.082], ["Si", 0.5033, 0.4998, 0.084], ["Si", 0.7549, 0.7479, 0.0827], ["Si", 0.118, 0.3701, 0.0391], ["Si", 0.3781, 0.124, 0.0452], ["Si", 0.123, 0.8731, 0.0476], ["Si", 0.3652, 0.6137, 0.0435], ["Si", 0.6225, 0.3786, 0.0381], ["Si", 0.8781, 0.1288, 0.0389], ["Si", 0.6399, 0.8781, 0.0378], ["Si", 0.8811, 0.6258, 0.0385], ["Si", 0.9707, 0.2768, 0.9935], ["Si", 0.2594, 0.9845, 0.0076], ["Si", 0.04, 0.7315, 0.0001], ["Si", 0.2495, 0.4854, 0.9971], ["Si", 0.465, 0.2711, 0.0003], ["Si", 0.7773, 0.9886, 0.995], ["Si", 0.4301, 0.753, 0.9932], ["Si", 0.763, 0.4945, 0.9953], ["O", 0.6545, 0.4281, 0.5657], ["O", 0.7091, 0.0686, 0.9587], ["O", 0.9662, 0.9794, 0.472], ["In", 0.3556, 0.1374, 0.8487], ["Ti", 0.1516, 0.1293, 0.6429], ["O", 0.5423, 0.0467, 0.8837], ["O", 0.9038, 0.8015, 0.7879], ["O", 0.2639, 0.3541, 0.7221], ["O", 0.6954, 0.5149, 0.6533], ["O", 0.1244, 0.8423, 0.8069], ["O", 0.1724, 0.9673, 0.6285], ["In", 0.5483, 0.0378, 0.5276], ["O", 0.7717, 0.485, 0.7437], ["O", 0.4975, 0.2255, 0.5309], ["Ti", 0.9271, 0.1187, 0.7191], ["Ti", 0.6537, 0.2855, 0.7504], ["Ti", 0.5766, 0.8258, 0.6789], ["O", 0.3789, 0.8775, 0.433], ["Ti", 0.6593, 0.0753, 0.661], ["O", 0.2833, 0.3626, 0.5699], ["O", 0.9863, 0.999, 0.8997], ["O", 0.9153, 0.3983, 0.6582], ["O", 0.5017, 0.2108, 0.9553], ["O", 0.8959, 0.9033, 0.5775], ["Ti", 0.0322, 0.902, 0.762], ["Ti", 0.7136, 0.5369, 0.8025], ["In", 0.2941, 0.3822, 0.5052], ["O", 0.8675, 0.5753, 0.8167], ["O", 0.0692, 0.8248, 0.7142], ["O", 0.0758, 0.1724, 0.6926], ["Ti", 0.6173, 0.9001, 0.8628], ["Ti", 0.6509, 0.5526, 0.7055], ["O", 0.1971, 0.7543, 0.4618], ["O", 0.2445, 0.995, 0.8762], ["Ti", 0.7155, 0.8252, 0.5937], ["Ti", 0.1997, 0.197, 0.7514], ["O", 0.4661, 0.2852, 0.8609], ["Ti", 0.6029, 0.3719, 0.8648], ["O", 0.6215, 0.653, 0.7733], ["O", 0.9973, 0.7119, 0.6408], ["O", 0.3582, 0.3677, 0.9851], ["In", 0.8733, 0.8708, 0.5141], ["O", 0.4127, 0.6802, 0.9494], ["O", 0.307, 0.4841, 0.8663], ["Ti", 0.6168, 0.1473, 0.9212], ["O", 0.6481, 0.5418, 0.8577], ["O", 0.3027, 0.1934, 0.6428], ["Ti", 0.2741, 0.6027, 0.829], ["O", 0.0368, 0.5516, 0.4612], ["O", 0.0104, 0.2397, 0.9465], ["O", 0.5526, 0.4129, 0.7243], ["O", 0.6864, 0.1546, 0.6118], ["O", 0.6108, 0.2021, 0.6956], ["O", 0.0679, 0.0667, 0.7606], ["O", 0.7163, 0.2475, 0.4711], ["In", 0.0694, 0.8299, 0.5914], ["O", 0.9694, 0.7362, 0.8758], ["O", 0.4059, 0.0345, 0.5704], ["O", 0.6421, 0.9558, 0.7172], ["In", 0.7286, 0.8339, 0.7619], ["In", 0.6174, 0.3567, 0.5097], ["O", 0.517, 0.6514, 0.6922], ["Ti", 0.2675, 0.8732, 0.8359], ["O", 0.904, 0.3777, 0.5748], ["In", 0.9329, 0.4083, 0.7215], ["O", 0.1025, 0.3374, 0.5152], ["O", 0.0929, 0.5174, 0.5895], ["O", 0.7789, 0.6764, 0.5904], ["In", 0.1799, 0.6839, 0.6807], ["O", 0.5086, 0.4428, 0.9138], ["In", 0.432, 0.683, 0.7519], ["O", 0.0505, 0.7742, 0.9504], ["O", 0.1297, 0.1253, 0.4359], ["O", 0.7647, 0.8799, 0.8875], ["O", 0.2374, 0.7286, 0.8715], ["O", 0.7412, 0.901, 0.6467], ["O", 0.2534, 0.5683, 0.5177], ["O", 0.5466, 0.0279, 0.4646], ["In", 0.4232, 0.2817, 0.6917], ["O", 0.5083, 0.991, 0.6543], ["O", 0.4582, 0.5778, 0.5928], ["O", 0.5329, 0.7727, 0.88], ["In", 0.9159, 0.3896, 0.9026], ["Ti", 0.986, 0.6914, 0.8239], ["In", 0.8916, 0.8227, 0.6798], ["Ti", 0.9158, 0.8639, 0.9143], ["O", 0.8798, 0.9559, 0.7309], ["O", 0.6228, 0.914, 0.8061], ["O", 0.0762, 0.5493, 0.72], ["O", 0.3182, 0.2825, 0.4541], ["O", 0.1535, 0.6281, 0.9957], ["O", 0.851, 0.1114, 0.6686], ["Ti", 0.1757, 0.4642, 0.7545], ["Ti", 0.5756, 0.481, 0.6106], ["O", 0.6283, 0.6222, 0.4371], ["O", 0.5538, 0.7948, 0.6195], ["O", 0.666, 0.3705, 0.8074], ["O", 0.3402, 0.1279, 0.7267], ["O", 0.8788, 0.3831, 0.4342], ["Ti", 0.1221, 0.6503, 0.4966], ["In", 0.9052, 0.5452, 0.6141], ["O", 0.4396, 0.8486, 0.7201], ["O", 0.49, 0.3493, 0.6327], ["O", 0.2528, 0.7669, 0.5888], ["O", 0.7998, 0.7714, 0.4668], ["In", 0.374, 0.8987, 0.6135], ["In", 0.215, 0.6822, 0.9314], ["Ti", 0.3457, 0.3857, 0.91], ["O", 0.8288, 0.2383, 0.7415], ["O", 0.7154, 0.5651, 0.9545], ["In", 0.276, 0.5727, 0.5853], ["O", 0.3699, 0.9837, 0.8078], ["O", 0.2343, 0.4913, 0.9437], ["O", 0.5716, 0.7952, 0.0005], ["In", 0.4805, 0.0124, 0.7539], ["O", 0.5667, 0.1747, 0.775], ["O", 0.3619, 0.7433, 0.8092], ["In", 0.5763, 0.6234, 0.9151], ["Ti", 0.0754, 0.3528, 0.5679], ["O", 0.1177, 0.5792, 0.8093], ["O", 0.7361, 0.7285, 0.7039], ["O", 0.6777, 0.9042, 0.5424], ["In", 0.1321, 0.107, 0.9173], ["O", 0.8602, 0.8861, 0.9719], ["O", 0.4878, 0.4594, 0.4745], ["O", 0.1841, 0.0614, 0.9749], ["O", 0.3446, 0.8752, 0.9862], ["O", 0.2498, 0.2173, 0.8018], ["In", 0.4112, 0.2255, 0.5894], ["O", 0.706, 0.2719, 0.8955], ["O", 0.0585, 0.2044, 0.6025], ["O", 0.031, 0.7471, 0.5303], ["In", 0.8551, 0.2482, 0.6205], ["O", 0.8647, 0.3852, 0.9817], ["O", 0.3269, 0.5361, 0.7757], ["O", 0.2613, 0.2416, 0.9002], ["O", 0.0679, 0.3368, 0.7634]]}, "structure_after_r2scan": {"lattice_angstrom": [[10.88, 0.0, 0.0], [0.0, 10.88, 0.0], [0.0, 0.0, 32.092]], "sites_fractional": [["Si", 0.0166, 0.0251, 0.4297], ["Si", 0.2313, 0.2234, 0.4215], ["Si", 0.9809, 0.4843, 0.4221], ["Si", 0.2682, 0.7853, 0.4206], ["Si", 0.4848, 0.9804, 0.4243], ["Si", 0.7697, 0.2816, 0.4277], ["Si", 0.5199, 0.5195, 0.4292], ["Si", 0.7325, 0.7261, 0.4269], ["Si", 0.1241, 0.3725, 0.3811], ["Si", 0.3771, 0.121, 0.3798], ["Si", 0.1176, 0.885, 0.3811], ["Si", 0.3733, 0.6239, 0.3849], ["Si", 0.6226, 0.3782, 0.3831], ["Si", 0.8717, 0.1283, 0.3856], ["Si", 0.6284, 0.8714, 0.3826], ["Si", 0.8725, 0.6265, 0.3804], ["Si", 0.9965, 0.2478, 0.3402], ["Si", 0.2489, 0.0, 0.3385], ["Si", 0.9998, 0.7517, 0.3397], ["Si", 0.2507, 0.5, 0.3406], ["Si", 0.5011, 0.2511, 0.34], ["Si", 0.7512, 0.0009, 0.3412], ["Si", 0.4997, 0.7478, 0.3408], ["Si", 0.7481, 0.4994, 0.3395], ["Si", 0.125, 0.125, 0.2966], ["Si", 0.375, 0.375, 0.2966], ["Si", 0.125, 0.625, 0.2966], ["Si", 0.375, 0.875, 0.2966], ["Si", 0.625, 0.125, 0.2966], ["Si", 0.875, 0.375, 0.2966], ["Si", 0.625, 0.625, 0.2966], ["Si", 0.875, 0.875, 0.2966], ["Si", 0.0, 0.0, 0.2543], ["Si", 0.25, 0.25, 0.2543], ["Si", 0.0, 0.5, 0.2543], ["Si", 0.25, 0.75, 0.2543], ["Si", 0.5, 0.0, 0.2543], ["Si", 0.75, 0.25, 0.2543], ["Si", 0.5, 0.5, 0.2543], ["Si", 0.75, 0.75, 0.2543], ["Si", 0.125, 0.375, 0.2119], ["Si", 0.375, 0.125, 0.2119], ["Si", 0.125, 0.875, 0.2119], ["Si", 0.375, 0.625, 0.2119], ["Si", 0.625, 0.375, 0.2119], ["Si", 0.875, 0.125, 0.2119], ["Si", 0.625, 0.875, 0.2119], ["Si", 0.875, 0.625, 0.2119], ["Si", 0.0, 0.25, 0.1695], ["Si", 0.25, 0.0, 0.1695], ["Si", 0.0, 0.75, 0.1695], ["Si", 0.25, 0.5, 0.1695], ["Si", 0.5, 0.25, 0.1695], ["Si", 0.75, 0.0, 0.1695], ["Si", 0.5, 0.75, 0.1695], ["Si", 0.75, 0.5, 0.1695], ["Si", 0.125, 0.125, 0.1271], ["Si", 0.375, 0.375, 0.1271], ["Si", 0.125, 0.625, 0.1271], ["Si", 0.375, 0.875, 0.1271], ["Si", 0.625, 0.125, 0.1271], ["Si", 0.875, 0.375, 0.1271], ["Si", 0.625, 0.625, 0.1271], ["Si", 0.875, 0.875, 0.1271], ["Si", 0.9967, 0.0056, 0.0855], ["Si", 0.2473, 0.2486, 0.0842], ["Si", 0.0005, 0.4998, 0.0838], ["Si", 0.2505, 0.7458, 0.0873], ["Si", 0.5067, 0.9968, 0.0844], ["Si", 0.7484, 0.2496, 0.0825], ["Si", 0.5047, 0.4991, 0.0844], ["Si", 0.7534, 0.748, 0.0833], ["Si", 0.1196, 0.3707, 0.0402], ["Si", 0.3786, 0.1222, 0.0446], ["Si", 0.1218, 0.873, 0.0488], ["Si", 0.3687, 0.6161, 0.0448], ["Si", 0.6242, 0.3774, 0.0386], ["Si", 0.8817, 0.1306, 0.0394], ["Si", 0.6393, 0.8804, 0.0397], ["Si", 0.8799, 0.6262, 0.0394], ["Si", 0.9746, 0.2787, 0.9949], ["Si", 0.2575, 0.9816, 0.0084], ["Si", 0.0387, 0.7314, 0.0021], ["Si", 0.249, 0.4908, 0.9999], ["Si", 0.4664, 0.2725, 0.0012], ["Si", 0.778, 0.9897, 0.9979], ["Si", 0.4316, 0.7536, 0.9938], ["Si", 0.7655, 0.4926, 0.9968], ["O", 0.6457, 0.4388, 0.5661], ["O", 0.7058, 0.071, 0.9626], ["O", 0.9615, 0.9808, 0.4728], ["In", 0.3628, 0.1374, 0.8505], ["Ti", 0.1496, 0.134, 0.6443], ["O", 0.5391, 0.0467, 0.8851], ["O", 0.9098, 0.8023, 0.7885], ["O", 0.2698, 0.3566, 0.7257], ["O", 0.696, 0.5211, 0.6529], ["O", 0.1306, 0.8389, 0.8064], ["O", 0.1673, 0.9718, 0.6302], ["In", 0.545, 0.0445, 0.5289], ["O", 0.783, 0.4947, 0.7437], ["O", 0.4963, 0.2315, 0.5332], ["Ti", 0.9299, 0.1194, 0.72], ["Ti", 0.6591, 0.2835, 0.7521], ["Ti", 0.575, 0.8241, 0.6805], ["O", 0.3773, 0.8794, 0.4336], ["Ti", 0.6556, 0.0735, 0.6624], ["O", 0.275, 0.3644, 0.572], ["O", 0.9942, 0.0033, 0.9026], ["O", 0.9145, 0.3996, 0.6592], ["O", 0.5006, 0.2138, 0.9555], ["O", 0.8917, 0.9078, 0.5787], ["Ti", 0.0378, 0.8999, 0.7619], ["Ti", 0.7228, 0.5377, 0.8036], ["In", 0.286, 0.3851, 0.5073], ["O", 0.8733, 0.58, 0.8195], ["O", 0.0734, 0.824, 0.7136], ["O", 0.0767, 0.1789, 0.6943], ["Ti", 0.6216, 0.9044, 0.864], ["Ti", 0.6579, 0.5547, 0.7066], ["O", 0.1975, 0.7562, 0.4634], ["O", 0.2494, 0.9962, 0.8778], ["Ti", 0.7113, 0.8294, 0.594], ["Ti", 0.2016, 0.199, 0.7542], ["O", 0.4775, 0.2848, 0.854], ["Ti", 0.6092, 0.367, 0.8637], ["O", 0.6303, 0.6559, 0.7754], ["O", 0.9918, 0.713, 0.6409], ["O", 0.3619, 0.3735, 0.9859], ["In", 0.8685, 0.8725, 0.5151], ["O", 0.4174, 0.6783, 0.9501], ["O", 0.3134, 0.4885, 0.8708], ["Ti", 0.6175, 0.1448, 0.9231], ["O", 0.647, 0.5395, 0.857], ["O", 0.301, 0.1961, 0.6451], ["Ti", 0.2776, 0.6037, 0.8333], ["O", 0.0363, 0.5518, 0.4626], ["O", 0.0179, 0.2442, 0.9477], ["O", 0.5618, 0.4139, 0.7264], ["O", 0.6851, 0.1517, 0.6133], ["O", 0.6127, 0.2018, 0.6972], ["O", 0.071, 0.0658, 0.7612], ["O", 0.713, 0.2505, 0.4726], ["In", 0.0653, 0.8347, 0.5919], ["O", 0.9677, 0.7453, 0.8767], ["O", 0.4044, 0.0384, 0.5724], ["O", 0.6428, 0.955, 0.7182], ["In", 0.7334, 0.8354, 0.7631], ["In", 0.6137, 0.3626, 0.5104], ["O", 0.5195, 0.6504, 0.6959], ["Ti", 0.2718, 0.8749, 0.8372], ["O", 0.8948, 0.3776, 0.5759], ["In", 0.9408, 0.4095, 0.722], ["O", 0.095, 0.3386, 0.5162], ["O", 0.0827, 0.5186, 0.5904], ["O", 0.7743, 0.6815, 0.5896], ["In", 0.1724, 0.6806, 0.6782], ["O", 0.5133, 0.4359, 0.9141], ["In", 0.4418, 0.685, 0.7567], ["O", 0.0487, 0.7726, 0.9521], ["O", 0.1283, 0.1242, 0.4368], ["O", 0.7691, 0.9014, 0.8886], ["O", 0.2346, 0.7313, 0.8736], ["O", 0.7372, 0.9021, 0.6474], ["O", 0.2478, 0.5709, 0.5205], ["O", 0.5437, 0.0299, 0.466], ["In", 0.4264, 0.2838, 0.694], ["O", 0.5044, 0.9922, 0.6565], ["O", 0.4477, 0.5799, 0.598], ["O", 0.5468, 0.7733, 0.8827], ["In", 0.9208, 0.3806, 0.9022], ["Ti", 0.9932, 0.6959, 0.826], ["In", 0.8905, 0.8282, 0.6796], ["Ti", 0.9182, 0.8715, 0.9161], ["O", 0.8828, 0.956, 0.7321], ["O", 0.6256, 0.9153, 0.807], ["O", 0.0847, 0.5518, 0.7224], ["O", 0.3135, 0.2796, 0.4577], ["O", 0.1544, 0.6307, 0.9988], ["O", 0.8534, 0.109, 0.6698], ["Ti", 0.181, 0.4669, 0.758], ["Ti", 0.5697, 0.4845, 0.6123], ["O", 0.6261, 0.6233, 0.4369], ["O", 0.55, 0.7956, 0.6218], ["O", 0.6837, 0.369, 0.8073], ["O", 0.344, 0.1324, 0.7294], ["O", 0.8767, 0.3849, 0.4354], ["Ti", 0.1192, 0.6537, 0.498], ["In", 0.8942, 0.5461, 0.6147], ["O", 0.4398, 0.8474, 0.7223], ["O", 0.4913, 0.349, 0.6347], ["O", 0.2483, 0.7737, 0.5883], ["O", 0.7958, 0.7691, 0.4686], ["In", 0.3701, 0.9015, 0.6147], ["In", 0.2192, 0.6903, 0.9345], ["Ti", 0.3489, 0.3907, 0.9162], ["O", 0.8338, 0.2403, 0.7425], ["O", 0.7171, 0.564, 0.9562], ["In", 0.266, 0.5776, 0.5883], ["O", 0.3718, 0.9846, 0.8086], ["O", 0.2331, 0.4967, 0.9465], ["O", 0.5694, 0.8046, 0.0011], ["In", 0.4828, 0.0131, 0.7551], ["O", 0.5723, 0.1736, 0.7767], ["O", 0.371, 0.7442, 0.8141], ["In", 0.5804, 0.6177, 0.9156], ["Ti", 0.067, 0.3554, 0.5689], ["O", 0.1215, 0.5765, 0.8129], ["O", 0.7369, 0.7312, 0.7043], ["O", 0.6737, 0.9092, 0.5434], ["In", 0.1406, 0.1124, 0.9189], ["O", 0.8595, 0.889, 0.9732], ["O", 0.4836, 0.4629, 0.4746], ["O", 0.18, 0.0614, 0.977], ["O", 0.3362, 0.8687, 0.9854], ["O", 0.247, 0.2145, 0.8051], ["In", 0.4061, 0.2299, 0.591], ["O", 0.7073, 0.2654, 0.8967], ["O", 0.0546, 0.2082, 0.6043], ["O", 0.0257, 0.7488, 0.5312], ["In", 0.8522, 0.2476, 0.6223], ["O", 0.8674, 0.3847, 0.9827], ["O", 0.3306, 0.5406, 0.7789], ["O", 0.2761, 0.2439, 0.9027], ["O", 0.0714, 0.3387, 0.7656]]}, "definitions": "The barrier for holes is the channel's valence edge less the insulator's, and that for electrons is the insulator's conduction edge less the channel's. By our own rule, the glass's valence edge passes over one filled level for every 20 anions, which in oxides usually puts it 0.2 to 0.7 eV under the highest, and with nitrogen can put it further. Its conduction edge passes over up to as many empty levels that are spread over fewer than ten atoms.", "notes_on_the_results": {"why_null": "Most of this design's stacks have no gap, so charge can cross their interfaces and pin the line-up. The mean barriers are left null, as are those of each stack with no gap."}, "run_times": ["r²SCAN and HSE06 on the channel's crystal in our DFT code (8 atoms): 26 s on 16 vCPUs (Intel Xeon).", "melt, quench and vibrations of the glass with PET-MAD, 6 runs (110 atoms): 2,303 to 4,123 s each on 4 vCPUs (AMD EPYC).", "r²SCAN relaxation of the glass in our DFT code, 6 runs (110 atoms): 194 to 642 s each on 16 vCPUs (AMD EPYC).", "levels of the glass in our DFT code, once with HSE06 and twice with dielectric-dependent PBE0, 6 runs (110 atoms): 297 to 494 s each on 16 vCPUs (AMD EPYC).", "melt and quench of the insulator on the channel with PET-MAD, 10 runs (225 atoms): 686 to 1,303 s each on 16 vCPUs (AMD EPYC, Intel Xeon).", "r²SCAN relaxation of the stack in our DFT code, 10 runs (225 atoms): 194 to 489 s each on 16 vCPUs (AMD EPYC, Intel Xeon)."]}